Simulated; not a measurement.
{"formula": "HfTa2Te6", "space_group": "C2/m", "property": "band gap", "method": {"name": "HSE06, without phonons or spin–orbit coupling", "program": "dft", "known_error": "In our tests HSE06 left no gap in two magnets that are measured to have one of about 1 eV or more."}, "notes": ["The calculation keeps the crystal's symmetry, so it could miss a gap that needs orbitals or charges to order, or atoms to pair.", "Spin–orbit coupling, which is left out, can open a gap in a partly filled 4d or 5d shell.", "An atomic sphere holds only a third to three quarters of a 4d or 5d ion's spin."], "caution": "Some of these results are doubtful; see the notes after them.", "structure": {"cell": {"a": 15.099, "b": 3.779, "c": 9.52, "beta": 110.58}, "sites": [["Hf", "2a", 0, 0, 0], ["Ta", "4i", 0.3232, 0, 0.6475], ["Te", "4i", 0.031, 0, 0.3146], ["Te", "4i", 0.3132, 0, 0.3535], ["Te", "4i", 0.3533, 0, 0.9644]], "relaxed_in": "r²SCAN+rVV10", "starting_structure": "a calculated one from the Alexandria database"}, "values": {"band_gap_eV": 0.0, "sizes_of_the_largest_moments_within_atomic_spheres_μB": {"Ta": 0.44}}, "ground_state": {"method": "r²SCAN+rVV10", "program": "dft", "energy_above_hull_meV_per_atom": 41, "band_gap_eV": 0.0, "band_gap_with_spin_orbit_eV": 0.0, "magnetic_order": "ferromagnetic", "kind_of_order_is_decided_in_this_method": false}, "notes_on_the_results": {"notes": ["Neither spin has a gap at the Fermi level in HSE06.", "HSE06's run for the gap ends with other moments than the ground state's: the net moment per formula unit goes from 0.64 to 1.41 μB.", "The remaining notes are on the crystal's structure and ground state.", "The crystal's relaxation moved far from the starting structure.", "The magnetic order is undecided, since the lowest states are too close to rank with confidence. DFT often gives a metal weak moments that the real one lacks, so this one's may not be real."]}, "run_times": {"this_property": ["HSE06 single point with band energies (9 atoms, 60 k-points, bands at 11 k-points, spin-polarised): 2.5 min on 16 vCPUs (Intel Xeon).", "PBEsol+U single point, 6 runs (9 atoms, 15 k-points, spin-polarised): 12 to 16 s each on 4 vCPUs (Intel Xeon), summing to 79 s.", "PBEsol+U search for the lowest filling of the orbitals (9 atoms, 15 k-points, spin-polarised, light settings): 63 s on 4 vCPUs (Intel Xeon).", "HSE06 single point (9 atoms, 60 k-points, spin-polarised): 54 s on 16 vCPUs (Intel Xeon).", "Together these used 65 vCPU-minutes."]}}